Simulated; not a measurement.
{"formula": "Sr8CoMn2N8", "space_group": "C2/m", "property": "magnetic moments under pressure", "method": {"name": "r²SCAN, from cells of slightly less and more volume with the shape and atoms relaxed, at 0 K", "program": "dft", "known_error": "In our tests of r²SCAN on three strongly magnetic metals, the net moment's fall with pressure was within 12% of the measured one in two of them, but three times too small in YFe₂, and in 29 crystals whose d ln m/d ln V was 1 or more, another meta-GGA found no magnetic order in half, and typically differed by a factor of two in the rest."}, "notes": ["The remaining notes are on the crystal's structure and ground state.", "r²SCAN can give a metal moments that are too large, or that the real one lacks, and can choose the wrong order."], "caution": "The crystal's structure or ground state is in some doubt; see the notes after the results.", "values": {"log_moment_slope_with_log_volume": 0.47, "hydrostatic_bulk_modulus_GPa": 65.8}, "structure": {"cell": {"a": 18.62, "b": 5.307, "c": 7.473, "beta": 105.44}, "sites": [["Sr", "4i", 0.0969, 0, 0.4656], ["Sr", "4i", 0.1649, 0, 0.97], ["Sr", "4i", 0.2993, 0, 0.6925], ["Sr", "4i", 0.4735, 0, 0.2408], ["Co", "2a", 0, 0, 0], ["Mn", "4i", 0.3128, 0, 0.2918], ["N", "4i", 0.0238, 0, 0.7842], ["N", "4i", 0.2246, 0, 0.3297], ["N", "4i", 0.3238, 0, 0.0724], ["N", "4i", 0.3925, 0, 0.4854]], "relaxed_in": "r²SCAN", "starting_structure": "a guess, made by putting other elements into another crystal's structure, and relaxing or resizing it with learned potentials"}, "ground_state": {"method": "r²SCAN", "program": "dft", "energy_above_hull_meV_per_atom": 0, "magnetic_order": "ferrimagnetic", "kind_of_order_is_decided_in_this_method": false}, "notes_on_the_results": {"notes": ["With 2% less and more volume (steps of 0.02 in ln V), and the shape and atoms relaxed, in the same magnetic order, the pressure changes by +1.39 and −1.25 GPa, which is a bulk modulus of 65.8 GPa. Each 1% of volume changes a by 0.45%, b by 0.22% and c by 0.39%, and the angles too.", "The integral of the spin density's size, which is 0.36 μB per atom, changes by −0.93% when squeezed and by +0.93% when stretched, so d ln m/d ln V is 0.47. The net moment doesn't change.", "The remaining notes are on the crystal's structure and ground state.", "The magnetic order is undecided, since the lowest states are too close to rank with confidence.", "Without a U, r²SCAN may turn an insulating nitride with moments into a metal: in our tests HSE06 opened a gap of over 0.3 eV in 12 of 40 such metals."]}, "run_times": {"this_property": ["r²SCAN relaxation in a fixed cell, 7 runs (19 atoms, 240 k-points, spin-polarised): from 1.9 min (4 steps) to 3.2 min (5 steps) on 16 vCPUs (Intel Xeon), summing to 18 min."]}}